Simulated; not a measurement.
{"formula": "C19H12O2S2", "space_group": "C2/c", "property": "spin–orbit splittings at the band edges", "method": {"name": "r²SCAN with spin–orbit coupling", "program": "dft", "known_error": "In our tests on 11 semiconductors with no atom heavier than tellurium, r²SCAN's split-off energies were typically 5% under the measured ones (in Carrier and Wei, arXiv:cond-mat/0403409), while its gaps are usually too narrow, and its spin splittings have had only one test against measurement (Sakano et al., arXiv:1205.3005)."}, "notes": ["The bands, and so the gap, were made self-consistent with spin–orbit coupling, with no atom moved.", "The crystal has an inversion, which with time reversal keeps every level twofold, so no band's spins are split.", "Coordinates of k are in the reciprocal axes of the conventional cell.", "The remaining notes are on the crystal's structure and ground state.", "In a crystal of molecules, the gap in r²SCAN+rVV10 was typically 35 to 45% narrower than by G₀W₀ in our tests."], "structure": {"cell": {"a": 11.782, "b": 11.333, "c": 11.109, "beta": 109.02}, "sites": [["C", "4e", 0, 0.1772, 0.25], ["C", "8f", 0.0362, 0.2497, 0.1548], ["C", "8f", 0.0454, 0.2761, 0.4601], ["C", "8f", 0.1255, 0.0604, 0.9424], ["C", "8f", 0.1305, 0.3878, 0.9812], ["C", "8f", 0.1619, 0.2843, 0.1923], ["C", "8f", 0.1717, 0.124, 0.8633], ["C", "8f", 0.1772, 0.456, 0.9031], ["C", "8f", 0.202, 0.018, 0.0589], ["C", "8f", 0.2053, 0.3496, 0.1013], ["H", "8f", 0.0301, 0.0422, 0.9138], ["H", "8f", 0.0764, 0.1219, 0.3004], ["H", "8f", 0.138, 0.2473, 0.4845], ["H", "8f", 0.1144, 0.1573, 0.7723], ["H", "8f", 0.1181, 0.4884, 0.8125], ["H", "8f", 0.1682, 0.0358, 0.6203], ["O", "8f", 0.2318, 0.2591, 0.2996], ["S", "8f", 0.0208, 0.3532, 0.5806]], "relaxed_in": "r²SCAN+rVV10", "starting_structure": "a measured one from the Crystallography Open Database"}, "values": {"r²SCAN_gap_without_the_coupling_eV": 2.7, "r²SCAN_gap_with_the_coupling_eV": 2.7, "valence_top_at": "near k = (0.33, 0, 0.17)", "conduction_bottom_at": "near k = (0.08, 0, −0.25)", "valence_spin_splitting_meV": 0, "valence_spin_splitting_coefficient_α_eV_Å": 0, "conduction_spin_splitting_meV": 0, "conduction_spin_splitting_coefficient_α_eV_Å": 0}, "ground_state": {"method": "r²SCAN+rVV10", "program": "dft", "energy_above_hull_meV_per_atom": 201, "magnetic_order": "none"}, "notes_on_the_results": {"notes": ["Without the coupling, the conduction edge at Γ has three levels within 85 meV. With it, the second pair of levels there lies 45 meV higher than the first, and the third 85 meV higher. The closest fit to one threefold level has a split-off energy of under 1 meV. That doesn't count as a value, since unrelated levels can fit so small an energy by chance.", "Without the coupling, the valence edge isn't a threefold level that lies clear of the other bands, so it gets no split-off energy.", "The remaining notes are on the crystal's structure and ground state.", "Its volume ends 6% smaller than in the measured structure from which it began. The calculation leaves out thermal and zero-point expansion."]}, "run_times": {"this_property": ["r²SCAN single point, 2 runs (70 atoms): 17 s (16 k-points) and 35 s (64 k-points) on 16 vCPUs (Intel Xeon).", "r²SCAN single point with band energies, 3 runs (70 atoms, 16 k-points): from 17 s (bands at 28 k-points) to 28 s (bands at 30 k-points) on 16 vCPUs (Intel Xeon), summing to 72 s.", "r²SCAN+SOC single point with band energies (70 atoms, 16 k-points, with a search for the band edges over many further k-points): 50 s on 16 vCPUs (Intel Xeon).", "Together these used 46 vCPU-minutes."]}}